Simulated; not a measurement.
{"formula": "NiPd3", "space_group": "Pmm2", "property": "orbital make-up of the electronic states", "method": {"name": "r²SCAN, with Löwdin's projections of the states", "program": "our DFT code", "known_error": "In our tests on 61 crystals, our DFT code and VASP agreed within 0.05 eV on a centre and 1 point on a share nine times in ten, but another choice of orbitals often changes a share by 10 to 60% of itself, and typically moves a centre by 0.1 eV, or by 0.3 for an early metal's d and 0.7 for a metal's p."}, "notes": ["Our DFT code projects the states on free atoms' orbitals, made orthogonal by Löwdin's method, and our own script averages over energy, so counts and shares are approximate.", "A shell's centre is the mean energy of the middle 80% of its filled states, over all its element's atoms, and its marks are the means around their 10% and 90% points. Its count includes its share of the bonds, so a formally empty shell has one too.", "Energies are from the Fermi level, and states are counted down to −12 eV. A shell may have gaps between its marks, so its centre is a mean and needn't be a level. Weight in a distant band can pull a mark far out, and the centre too.", "Densities of states are of both spins, and are converged to about 5%, except beside narrow peaks and in dips. Those at the Fermi level are averaged over about 0.1 eV, so beside a steep edge they take in its tail.", "The rest of the states lies in shells that aren't named, such as most elements' outer s, or in no orbital, as between the atoms. Most metals' empty p shells aren't projected on, so their neighbours' counts and shares take in part of that weight.", "The remaining notes are on the crystal's structure and ground state.", "r²SCAN can give a metal moments that are too large, or that the real one lacks, and can choose the wrong order."], "structure": {"cell": {"a": 2.723, "b": 4.486, "c": 4.649}, "sites": [["Ni", "1a", 0, 0, 0], ["Pd", "1b", 0, 0.5, 0.3266], ["Pd", "1c", 0.5, 0, 0.4928], ["Pd", "1d", 0.5, 0.5, 0.8326]], "relaxed_in": "r²SCAN", "starting_structure": "a calculated one from the Alexandria database"}, "values": {"filled_shells": {"Ni 3d": {"electrons_per_atom": 8.6, "centre_eV": -2.2, "lower_mark_eV": -4.0, "upper_mark_eV": -0.6}, "Pd 4d": {"electrons_per_atom": 9.3, "centre_eV": -2.74, "lower_mark_eV": -4.8, "upper_mark_eV": -0.6}}, "states_at_the_fermi_level_per_eV_per_atom": 1.08, "mean_states_per_eV_per_atom_in_ranges_from_the_fermi_level": {"−1.5 to 0 eV": 1.74, "−0.3 to 0 eV": 1.32, "0 to 0.3 eV": 0.81, "0 to 1.5 eV": 0.54}, "shares_at_the_fermi_level_percent": {"Pd 4d": 63, "Ni 3d": 29, "the rest": 9}, "states_at_the_fermi_level_per_eV_per_atom_of_its_element": {"Ni 3d": 1.24, "Pd 4d": 0.91}}, "ground_state": {"method": "r²SCAN", "program": "our DFT code", "energy_above_hull_meV_per_atom": 76, "magnetic_order": "ferromagnetic"}, "notes_on_the_results": {"notes": ["Within 1.5 eV of the Fermi level the density of states, per eV and atom and averaged over about 0.1 eV, is highest (2.01) at −0.90 eV. Within 1.5 eV of the Fermi level it is lowest (0.27) at +1.20 eV.", "The remaining notes are on the crystal's structure and ground state.", "The crystal lies 76 meV per atom above another structure of this formula, one built by analogy with a form of NiPdPt₂, in space group P4/mmm."]}, "run_times": {"this_property": ["Our DFT code, r²SCAN single point with density of states (4 atoms, 3,584 k-points, 5,040-point k-mesh for the density of states, spin-polarised): 12 min on 16 vCPUs (Intel Xeon)."]}}